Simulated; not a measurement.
{"formula": "Ti8NbMo2", "space_group": "C2/m", "property": "relaxed structure and formation energy", "method": {"name": "r²SCAN", "program": "dft", "known_error": "On alloys and other crystals with few anions or none in our tests, it missed measured formation enthalpies by 0.05 eV per atom and volumes by 1.5% on average. Its competing phases and elements may have used any of our builds. Put on one zero, their energies agreed within 0.13 meV per atom in nine of ten, but about one magnetic run in fifty ended in another state."}, "notes": ["A learned potential took the relaxation's first steps, and DFT finished it. No distortion of lower symmetry was looked for, except any that an order of spins or orbitals brings, so the crystal may be unstable against one.", "The hull is built from a list of measured and predicted phases of these elements, in the same method. Most of those were relaxed by a learned potential and then loosely by DFT, which in a few left the potential's cell as it was.", "In our tests the cohesive energies of 22 transition metals missed by 0.4 eV per atom on average, and a compound carries its elements' errors in proportion.", "The states at the Fermi level are averaged over about 0.1 eV.", "A label such as Ti1 counts that element's sites, in the structure's order.", "The formation energy is relative to ω-Ti (lower in r²SCAN than its usual form), bcc Nb and bcc Mo.", "Our list of phases has no other structure of this formula, so none was compared."], "caution": "Some of these results are doubtful; see the notes after them.", "structure": {"cell": {"a": 13.277, "b": 4.614, "c": 6.835, "beta": 117.47}, "sites": [["Ti", "4i", 0.1031, 0, 0.4623], ["Ti", "4i", 0.1849, 0, 0.9426], ["Ti", "4i", 0.3514, 0, 0.7928], ["Ti", "4i", 0.45, 0, 0.2674], ["Nb", "2a", 0, 0, 0], ["Mo", "4i", 0.28, 0, 0.3673]], "relaxed_in": "r²SCAN", "before_relaxation": {"source": "a calculated one from the Alexandria database", "space_group": "C2/m", "cell": {"a": 13.357, "b": 4.556, "c": 6.921, "beta": 118.26}, "sites": [["Ti", "4i", 0.1027, 0, 0.4616], ["Ti", "4i", 0.1867, 0, 0.9441], ["Ti", "4i", 0.3518, 0, 0.7957], ["Ti", "4i", 0.45, 0, 0.2652], ["Nb", "2a", 0, 0, 0], ["Mo", "4i", 0.2813, 0, 0.3691]]}}, "values": {"formation_energy_eV_per_atom": 0.003, "energy_above_hull_meV_per_atom": 52, "cohesive_energy_eV_per_atom": 5.01, "band_gap_eV": 0.0, "states_at_fermi_level_per_eV_per_atom": 1.35, "unenhanced_sommerfeld_coefficient_mJ_per_K2_per_mol_of_atoms": 3.17, "density_g_per_cm3": 5.97, "volume_Å3_per_atom": 16.89, "magnetic_order": "antiferromagnetic", "kind_of_order_is_decided_in_this_method": false, "net_moment_μB_per_formula_unit": 0.0, "dimensions_of_bonding": 3, "is_polar": false, "nearest_neighbours_Å": {"Ti–Mo": 2.58, "Ti–Nb": 2.66}, "neighbours": {"Ti1": "3 Mo (1 at 2.71 and 2 at 2.72 Å), 1 Nb at 2.80 Å and 9 Ti at 2.94 to 3.23 Å", "Ti2": "3 Mo (1 at 2.58 and 2 at 3.31 Å), 1 Nb at 2.66 Å and 9 Ti at 2.77 to 3.18 Å", "Ti3": "3 Mo (1 at 2.61 and 2 at 2.79 Å), 8 Ti at 2.83 to 3.11 Å and 2 Nb at 2.94 Å", "Ti4": "2 Mo at 2.64 and 3.29 Å, 10 Ti at 2.83 to 3.23 Å and 2 Nb at 3.20 Å", "Nb": "12 Ti at 2.66 to 3.20 Å and 2 Mo at 3.39 Å", "Mo": "11 Ti (8 at 2.58 to 2.79 and 3 at 3.29 to 3.31 Å), 2 Mo at 3.25 Å and 1 Nb at 3.39 Å"}, "lowest_mixture_of_other_formulas": [{"formula": "Ti", "share_of_atoms": 0.485}, {"formula": "Ti2Mo", "space_group": "C2/m", "share_of_atoms": 0.364, "formation_energy_eV_per_atom": -0.087, "structure_is_by_analogy": true}, {"formula": "Nb3Mo2", "space_group": "I4/mmm", "share_of_atoms": 0.151, "formation_energy_eV_per_atom": -0.117, "structure_is_from": "Alexandria"}], "energy_above_that_mixture_meV_per_atom": 52}, "notes_on_the_results": {"notes": ["The magnetic order is undecided, since the lowest states are too close to rank with confidence. DFT often gives a metal weak moments that the real one lacks, so this one's may not be real."]}, "run_times": {"relaxation_and_ground_state": ["The learned potential PET-MAD, first guess at the structure, which DFT may not use (11 atoms): 12 s on 4 vCPUs (AMD EPYC).", "r²SCAN single point, 2 runs (11 atoms): 20 s (240 k-points, light settings) and 34 s (48 k-points, spin-polarised) on 4 vCPUs (AMD EPYC).", "r²SCAN single point, 30 runs (spin-polarised): from 14 s (11 atoms, 240 k-points, light settings) to 99 s (22 atoms, 144 k-points, light settings) on 16 vCPUs (AMD EPYC), summing to 23 min.", "r²SCAN relaxation, 3 runs (spin-polarised): from 61 s (11 atoms, 225 k-points, 11 steps) to 2.2 min (22 atoms, 135 k-points, 8 steps) on 16 vCPUs (AMD EPYC), summing to 4.6 min.", "r²SCAN single point, 9 runs (spin-polarised, light settings): from 2.2 min to 4.8 min (both of those: 22 atoms, 144 k-points) on 16 vCPUs (AMD EPYC), summing to 29 min.", "r²SCAN single point with band energies (22 atoms, 288 k-points, bands at 182 k-points, spin-polarised): 2.1 min on 16 vCPUs (AMD EPYC).", "Together these used 16 vCPU-hours."]}}